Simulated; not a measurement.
{"formula": "MnPt5", "space_group": "Cmmm", "property": "shifts of the vibrations at Γ with pressure", "method": {"name": "harmonic modes at Γ, from force constants by displacements in r²SCAN, in cells with 2% less and more volume, with the shape and atoms relaxed, in the same magnetic order", "program": "The DFT code, with our own scripts for the modes and their slopes", "known_error": "In our only test on a metal, Sb, the slope was nearly twice the measured one, while in 14 insulators without moments, half of 62 measured slopes, all under 10 cm⁻¹ per GPa, were met within 0.4."}, "notes": ["A Grüneisen parameter is −d ln ν/d ln V, and a slope is that times the frequency over the bulk modulus, both at zero pressure and 0 K.", "In our tests, two codes' Grüneisen parameters differed by up to 0.15 for lines above 170 cm⁻¹, and mostly by up to 0.4 for those from 90 to 150, and none under 90 was compared. For a line near 90 cm⁻¹ that pressure softens fast, they were −5.9 and −4.4.", "In our tests on 20 non-magnetic metals in r²SCAN, 1.5 times the k-points along each axis changed the highest line's Grüneisen parameter by 3% or less in 18, and by 10 and 14% in the other two.", "The k-points can move a metal's low modes far: in our tests a denser mesh raised one by half in one metal, and made a large imaginary one real in another.", "The values leave out spin–orbit coupling.", "The remaining notes are on the crystal's structure and ground state.", "r²SCAN can give a metal moments that are too large, or that the real one lacks, and can choose the wrong order."], "caution": "Some of these results are doubtful; see the notes after them.", "values": {"highest_mode_slope_cm-1_per_GPa": 2.1, "highest_mode_gruneisen_parameter": 2.36, "least_gruneisen_parameter_of_modes_from_50_cm-1": 2.36, "modes": [{"frequency_cm-1": 94, "symmetry": "B1g", "allowed_in": "Raman", "gruneisen_parameter": 2.8, "slope_cm-1_per_GPa": 1.1, "kinetic_energy_and_motion": "Pt 100%"}, {"frequency_cm-1": 94, "symmetry": "B3g", "allowed_in": "Raman", "gruneisen_parameter": 2.8, "slope_cm-1_per_GPa": 1.1, "kinetic_energy_and_motion": "Pt 100%"}, {"frequency_cm-1": 106, "symmetry": "B3u", "allowed_in": "infrared", "gruneisen_parameter": 2.9, "slope_cm-1_per_GPa": 1.3, "kinetic_energy_and_motion": "Pt 99%"}, {"frequency_cm-1": 114, "symmetry": "B2u", "allowed_in": "infrared", "gruneisen_parameter": 2.7, "slope_cm-1_per_GPa": 1.3, "kinetic_energy_and_motion": "Pt 100%"}, {"frequency_cm-1": 116, "symmetry": "B1u", "allowed_in": "infrared", "gruneisen_parameter": 2.6, "slope_cm-1_per_GPa": 1.3, "kinetic_energy_and_motion": "Pt 95%"}, {"frequency_cm-1": 120, "symmetry": "Ag", "allowed_in": "Raman", "gruneisen_parameter": 2.5, "slope_cm-1_per_GPa": 1.3, "kinetic_energy_and_motion": "Pt 100%"}, {"frequency_cm-1": 140, "symmetry": "B3u", "allowed_in": "infrared", "gruneisen_parameter": 2.7, "slope_cm-1_per_GPa": 1.6, "kinetic_energy_and_motion": "Pt 89%"}, {"frequency_cm-1": 154, "symmetry": "B3g", "allowed_in": "Raman", "gruneisen_parameter": 2.4, "slope_cm-1_per_GPa": 1.6, "kinetic_energy_and_motion": "Pt 100%"}, {"frequency_cm-1": 155, "symmetry": "Ag", "allowed_in": "Raman", "gruneisen_parameter": 2.6, "slope_cm-1_per_GPa": 1.7, "kinetic_energy_and_motion": "Pt 100%"}, {"frequency_cm-1": 161, "symmetry": "B2u", "allowed_in": "infrared", "gruneisen_parameter": 2.5, "slope_cm-1_per_GPa": 1.7, "kinetic_energy_and_motion": "Pt 82%, Mn 18%"}, {"frequency_cm-1": 163, "symmetry": "B1u", "allowed_in": "infrared", "gruneisen_parameter": 2.6, "slope_cm-1_per_GPa": 1.8, "kinetic_energy_and_motion": "Pt 70%, Mn 30%"}, {"frequency_cm-1": 174, "symmetry": "B1g", "allowed_in": "Raman", "gruneisen_parameter": 2.5, "slope_cm-1_per_GPa": 1.8, "kinetic_energy_and_motion": "Pt 100%"}, {"frequency_cm-1": 202, "symmetry": "B1u", "allowed_in": "infrared", "gruneisen_parameter": 2.58, "slope_cm-1_per_GPa": 2.2, "kinetic_energy_and_motion": "Mn 60%, Pt 40%"}, {"frequency_cm-1": 210, "symmetry": "B3u", "allowed_in": "infrared", "gruneisen_parameter": 2.38, "slope_cm-1_per_GPa": 2.1, "kinetic_energy_and_motion": "Mn 82%, Pt 18%"}, {"frequency_cm-1": 216, "symmetry": "B2u", "allowed_in": "infrared", "gruneisen_parameter": 2.36, "slope_cm-1_per_GPa": 2.1, "kinetic_energy_and_motion": "Mn 76%, Pt 24%"}], "bulk_modulus_GPa": 239, "percent_change_of_axes_for_1_percent_of_volume": {"a": 0.3, "b": 0.39, "c": 0.31}}, "structure": {"cell": {"a": 3.907, "b": 11.85, "c": 3.913}, "sites": [["Mn", "2a", 0, 0, 0], ["Pt", "2c", 0.5, 0, 0.5], ["Pt", "4i", 0, 0.3394, 0], ["Pt", "4j", 0, 0.1672, 0.5]], "relaxed_in": "r²SCAN", "starting_structure": "a calculated one from the Alexandria database"}, "ground_state": {"method": "r²SCAN", "program": "dft", "energy_above_hull_meV_per_atom": 0, "magnetic_order": "ferromagnetic"}, "notes_on_the_results": {"notes": ["If it's really a metal, free electrons largely hide the infrared lines.", "A separate calculation of its harmonic spectrum, by frozen waves, found no imaginary mode at its own wavevectors."]}, "run_times": {"this_property": ["r²SCAN relaxation in a fixed cell, 6 runs (6 atoms, 972 k-points, spin-polarised): from 14 s (1 step) to 21 s (3 steps) on 16 vCPUs (AMD EPYC), summing to 1.8 min.", "r²SCAN finite-difference Γ-point phonons with their ground state, 3 runs (6 atoms, 972 k-points, spin-polarised): 4.8 to 5.7 min each on 16 vCPUs, summing to 16 min.", "Together these used 4.7 vCPU-hours."]}}